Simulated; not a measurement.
{"formula": "Ti2SnC", "space_group": "P6_3/mmc", "property": "the thermal expansion, the Grüneisen parameter, and the volume and bulk modulus when warm", "method": {"name": "quasi-harmonic phonons, starting from the crystal as relaxed in r²SCAN", "program": "The DFT code; the learned potential PET-OMAD; the learned potential PET-MAD; the learned potential PET-OMat", "settings": {"functional": "PBEsol", "axes": false}, "run_in": "PBEsol", "by_quantity": ["bulk modulus: PBEsol, Reuss's bound at 300 K, on the crystal relaxed again in that", "Grüneisen parameter: PBEsol, quasi-harmonic to first order, at 300 K, on the crystal relaxed again in that", "heat capacity: PBEsol, quasi-harmonic to first order, at constant pressure, with the electrons' part, if any, at 300 K, on the crystal relaxed again in that", "linear thermal expansion: PBEsol, quasi-harmonic to first order, at 300 K, on the crystal relaxed again in that; a mean over directions", "mean linear thermal expansion: PBEsol, quasi-harmonic to first order, on the crystal relaxed again in that; a mean over directions"], "in_general": "Phonons at a few wavevectors are calculated with the crystal pulled and pushed, after relaxing it in the chosen functional. Grüneisen's relation gives the expansion, at the volume of 0 K. Further anharmonicity and magnetic disorder are left out. For 50 simple crystals at 300 K, PBEsol and r²SCAN were typically 5–10% off measurement, and one time in ten a quarter off (Adachi, 2009; Corruccini and Gniewek, 1961; others). The DFT code gives the forces and stresses. Our own scripts take the compliance and the phonons by finite differences, and sum over the modes. Learned potentials, on structures that they relaxed, usually guide the choice of wavevectors and swelling.", "caveats": ["Learned potentials only chose its wavevectors and screened its stability.", "This first-order formula was chosen here over the full quasi-harmonic one because it matched measured expansions better, and this crystal may have been among those compared."]}, "structure": {"cell": {"a": 3.163, "c": 13.737}, "sites": [["Ti", "4f", "1/3", "2/3", 0.5809], ["Sn", "2c", "1/3", "2/3", 0.25], ["C", "2a", 0, 0, 0]], "relaxed_in": "r²SCAN", "starting_structure": "a calculated one from the Materials Project"}, "values": {"mean_linear_thermal_expansion_at_300_K_by_PBEsol_in_10⁻⁶/K": 7.8, "mean_linear_thermal_expansion_from_300_to_1000_K_by_PBEsol_in_10⁻⁶/K": 9.0, "mean_Grüneisen_parameter_at_300_K_by_PBEsol": 1.45, "thermal_pressure_coefficient_at_300_K_by_PBEsol_in_MPa/K": 3.38, "Reuss_bulk_modulus_at_300_K_by_PBEsol_in_GPa": "141.1 (and 147.0 at 0 K without vibrations)", "heat_capacity_at_constant_pressure_at_300_K_by_PBEsol_in_J/(K·mol_of_atoms)": 20.8, "volume_at_300_K_with_vibrations_by_PBEsol_in_Å³_per_atom": "14.69 (and 14.54 without them)", "mean_linear_thermal_expansion_at_300_K_in_the_full_quasi-harmonic_approximation_by_PBEsol_in_10⁻⁶/K": 8.1, "share_of_the_positive_part_of_the_expansion_at_300_K_that_modes_with_a_negative_Grüneisen_parameter_cancel_by_PBEsol_in_%": 0}, "notes_on_the_results": {"notes": ["Thermal expansion, quasi-harmonic to first order, in the DFT code with PBEsol, after relaxing the crystal again in that method, to 14.54 Å³ per atom. The phonons are frozen waves at 2 special wavevectors, in supercells of up to 32 atoms, with the crystal pulled and pushed by up to 0.8%. The wavevectors were chosen by the learned potentials PET-OMAD and PET-MAD, which give 9.5 and 8.4 × 10⁻⁶/K for the mean coefficient, on structures that the potentials relaxed and DFT didn't. In our tests such a set typically missed a denser one's mean coefficient by 1%, and one time in ten by 4%.", "At 300 K the mean linear coefficient is 7.8 × 10⁻⁶/K. The mean coefficient is 4.0 at 100 K, 6.7 at 200 K, 8.5 at 400 K, 8.8 at 500 K, 9.2 at 700 K, 9.5 at 1000 K and 9.7 at 1300 K, and averages 9.0 from 300 to 1000 K. The modes and the stiffness are kept as at 0 K, so a real crystal's coefficient usually rises further when hot.", "At 300 K the coefficient is the mean Grüneisen parameter, 1.45, times the heat capacity, 2.33 J/(K cm³), over three times the bulk modulus, 143.7 GPa by Reuss's bound, all at the volume that zero-point motion gives at 0 K. The first two multiply to the thermal pressure coefficient, by which the pressure rises at fixed volume: 3.38 MPa/K. The full quasi-harmonic approximation, which lets the crystal soften as it swells and here, as a simplification, takes each frequency as a straight line in the strain, gives 8.1 × 10⁻⁶/K, which is no surer.", "The lowest third of the modes, at 135 cm⁻¹ on average and with 72% of their kinetic energy on Sn, have a Grüneisen parameter of 1.66, and add 3.5 × 10⁻⁶/K to the mean coefficient. For the middle third (261 cm⁻¹, 95% on Ti) those are 1.42 and 2.7, and for the highest (535 cm⁻¹, 70% on C) 1.16 and 1.5. In our test, a finer set of wavevectors typically moved such a parameter by under 0.1, but by up to 0.4, and a frequency by up to 6%. The electrons add 0.1 × 10⁻⁶/K to the mean coefficient. No mode at these wavevectors has a negative Grüneisen parameter.", "Zero-point motion changes the static crystal's volume by +0.56%, and warming to 300 K by a further +0.43%, which makes 14.69 Å³ per atom. That takes the bulk modulus from the static crystal's 147.0 GPa to 141.1. The heat capacity at 300 K is 20.6 J/(K·mol of atoms) at constant volume, and 20.8 at constant pressure. Of each, 0.3 is the electrons'.", "The calculated modes' frequencies follow, in cm⁻¹ at the volume of 0 K, with each one's Grüneisen parameter under an even pressure in brackets. At q = (1/4, 0, 0), which stands for 50.0% of the zone: 77 (1.66), 82 (1.98), 113 (1.53), 117 (1.32), 127 (1.44), 133 (1.78), 166 (1.57), 166 (1.51), 190 (1.79), 193 (1.71), 216 (1.50), 228 (1.65), 254 (1.25), 255 (1.25), 285 (1.30), 291 (1.44), 335 (1.18), 338 (1.27), 579 (1.04), 580 (1.06), 615 (1.08), 615 (1.09), 618 (1.09), 619 (1.09). At q = (1/4, 1/4, 0), which stands for 50.0% of the zone: 111 (1.68), 114 (1.85), 137 (1.60), 138 (1.61), 145 (1.72), 147 (1.77), 222 (1.39), 228 (1.16), 239 (1.60), 240 (1.71), 255 (1.76), 267 (1.81), 292 (1.14), 293 (1.17), 300 (1.21), 306 (1.30), 327 (1.32), 333 (1.27), 556 (1.10), 558 (1.11), 621 (1.10), 2 × 622 (1.21), 623 (1.10). Here q is in the reciprocal axes of the conventional cell.", "In DFT the crystal is stable at the wavevectors that were calculated, near the volume that zero-point motion gives it, and hasn't been tested elsewhere. The electrons are smeared by 0.25 eV, which can hide an instability that comes from states near the Fermi level. The crystal is stable throughout the zone in the learned potentials PET-OMAD, PET-MAD and PET-OMat, on structures that the potentials relaxed and DFT didn't. Left out are defects, melting and other changes of phase, and any anharmonicity beyond the modes' shift with strain."], "on_the_method": {"caveats": ["The wavevectors were chosen by the learned potentials PET-OMAD and PET-MAD, which give 9.5 and 8.4 × 10⁻⁶/K for the mean coefficient, on structures that the potentials relaxed and DFT didn't. In our tests such a set typically missed a denser one's mean coefficient by 1%, and one time in ten by 4%.", "For the middle third (261 cm⁻¹, 95% on Ti) those are 1.42 and 2.7, and for the highest (535 cm⁻¹, 70% on C) 1.16 and 1.5. In our test, a finer set of wavevectors typically moved such a parameter by under 0.1, but by up to 0.4, and a frequency by up to 6%."]}}, "run_times": {"this_calculation": ["PBEsol single point, 12 runs (8 atoms): from 5 s (98 k-points) to 13 s (1,024 k-points) on 4 vCPUs, summing to 2.4 min.", "PBEsol single point, 16 runs (32 atoms): from 22 s to 60 s (both of those: 60 k-points) on 16 vCPUs (AMD EPYC), summing to 8.1 min.", "PBEsol relaxation, 2 runs (8 atoms): 11 s (432 k-points, 6 steps) and 15 s (1,024 k-points, 5 steps) on 4 vCPUs (Intel Xeon).", "The learned potential PET-OMAD, relaxation, and quasi-harmonic phonons in supercells (8-atom unit cell): 46 s on 4 vCPUs (Intel Xeon).", "The learned potential PET-MAD, relaxation, and quasi-harmonic phonons in supercells (8-atom unit cell): 52 s on 4 vCPUs (Intel Xeon).", "The learned potential PET-OMat, relaxation, and quasi-harmonic phonons in supercells (8-atom unit cell): 47 s on 4 vCPUs (Intel Xeon).", "Together these used 2.5 vCPU-hours."]}}